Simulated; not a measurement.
{"material": "amorphous Ta₆₁Y₂₁Si₁₈ oxide", "family": "amorphous high-κ oxides", "design": {"base": "Ta", "second": "Si", "second_percent": 18, "third": "Y", "third_percent": 21, "fourth": null, "fourth_percent": 0, "nitrogen": 0}, "nominal_atomic_percent": {"O": 68.75, "Si": 5.62, "Ta": 19.06, "Y": 6.56}, "method": "One cell of this glass, which learned potentials quenched from the melt and DFT then relaxed. One cell's values scatter about the glass's. Springs kept the hot anions from pairing. So fast a quench leaves more disorder than a real glass has, and the composition may really crystallise or unmix. VASP then calculated the cells in r²SCAN+rVV10 at one k-point, without spin. A cell counts as relaxed if no force is over 0.15 eV/Å. A learned potential proposes how the ions follow a strain or a field, and directions in which it slides are pinned. That can leave one cell's modulus a fifth too high. The moduli are Voigt's averages, an upper bound. Neighbours are counted within 1.32 times the cation's usual distance to its three nearest anions, and their means are over the cations. The mean bond length averages each kind of bond's median. The formation energy is from the elements' crystals and molecules, whose runs had their own cutoff and k-meshes, with no correction. The electrons' responses are plain r²SCAN's. The spectrum is of independent electrons on a finer mesh, with the empty bands raised by HSE06's shift. Tauc's line is fitted where α is 30,000 to 200,000 per cm, and no gap is given where it ends well below the cells' lowest transitions. The index is at 633 nm, from ε∞ in a finite field, with that spectrum's dispersion.", "check_against_measurements": {"summary": "Against measurements on dense films and bulk glasses of oxides and oxynitrides, this method's mean error, and its root-mean-square error in a change, were: density 1% low and 5% (45 cases); Young's modulus 18% low and 21% (29 cases); index 1% high and 3% (34 cases); dielectric constant κ 3% low and 37% (76 cases); Tauc gap 13% low and 23% (31 cases, and 1 with no value). Over amorphous materials of all sorts, they were 1% high and 2% for 50 bond lengths, and 1% high and 13% for 53 coordination numbers. No formation energy or thermal conductivity was compared.", "properties": {"density": {"bar": "met", "least_change_taken_as_resolved": "12%"}, "Young's modulus": {"bar": "missed, with an error in a change of 21% (23% among films), against a bar of 11% and 64% for predicting no change", "least_change_taken_as_resolved": "26%"}, "refractive index": {"bar": "missed, with an error in a change of 4.1% among films, against a bar of 3.5% and 19% for predicting no change", "least_change_taken_as_resolved": "7%"}, "dielectric constant κ": {"bar": "missed, with an error in a change of 37% (45% among films), against a bar of 15% and 90% for predicting no change", "least_change_taken_as_resolved": "57%"}, "Tauc gap": {"bar": "missed, with an error in a change of 23%, against a bar of 9% and 39% for predicting no change", "least_change_taken_as_resolved": "26%"}, "mean bond length": {"bar": "missed, with an error in a change of 2.7% among films, against a bar of 2% and 22% for predicting no change", "least_change_taken_as_resolved": "4%"}, "mean coordination number": {"bar": "missed, with an error in a change of 13% (15% among films), against a bar of 10% and 69% for predicting no change", "least_change_taken_as_resolved": "17%"}}}, "atoms_in_the_cell": {"O": 70, "Si": 6, "Ta": 19, "Y": 7}, "density_g_per_cm3": 6.049, "youngs_modulus_gpa": 80.458, "mean_coordination": 5.469, "mean_bond_length_angstrom": 2.002, "formation_energy_ev_per_atom": -3.183, "static_dielectric_constant": 13.28, "refractive_index": 1.928, "tauc_gap_ev": 4.977, "bulk_modulus_gpa": 62.187, "shear_modulus_gpa": 31.322, "electronic_dielectric_constant": 3.595, "hse06_gap_between_levels_at_gamma_ev": 4.812, "failures": [], "structure_from_the_learned_potential": {"cubic_cell_side_angstrom": 11.372, "positions_angstrom": {"O": [[6.668, 0.069, 8.918], [3.57, 9.872, 8.41], [9.635, 5.087, 11.316], [4.768, 7.612, 5.273], [9.714, 1.352, 8.287], [3.996, 8.107, 0.01], [0.842, 3.733, 0.865], [9.975, 11.03, 3.668], [5.747, 0.174, 1.467], [0.531, 2.724, 7.145], [4.815, 5.213, 7.507], [8.846, 2.278, 3.607], [2.084, 1.377, 1.091], [5.756, 4.605, 9.915], [2.275, 6.51, 4.968], [8.268, 7.377, 5.306], [8.211, 7.134, 2.852], [0.035, 2.723, 9.802], [10.787, 6.175, 5.26], [8.685, 3.587, 9.259], [10.759, 10.353, 8.927], [6.851, 2.326, 11.107], [2.425, 8.991, 1.753], [1.259, 6.946, 7.556], [10.728, 5.077, 8.24], [6.346, 7.091, 10.787], [10.827, 7.363, 0.804], [4.152, 1.542, 8.849], [4.323, 2.328, 0.088], [5.001, 4.026, 2.18], [4.345, 4.935, 4.986], [6.201, 8.364, 1.706], [6.028, 9.789, 11.055], [3.798, 1.302, 3.355], [2.461, 0.774, 6.905], [4.919, 10.211, 4.277], [0.313, 8.238, 3.751], [10.304, 5.45, 2.576], [1.142, 1.494, 4.811], [7.116, 6.884, 8.155], [4.117, 7.389, 8.957], [0.116, 9.692, 1.327], [9.724, 2.345, 0.553], [0.007, 1.703, 2.323], [6.37, 3.667, 6.092], [0.342, 0.153, 11.198], [4.021, 6.506, 3.023], [7.742, 1.253, 6.27], [3.738, 5.04, 0.293], [1.573, 6.177, 1.841], [8.536, 8.988, 0.394], [6.441, 1.705, 4.124], [3.03, 10.508, 10.993], [2.338, 3.62, 3.001], [10.753, 8.709, 6.199], [3.943, 2.832, 6.503], [9.253, 3.329, 6.427], [8.169, 4.643, 4.395], [11.286, 0.196, 6.604], [7.276, 4.634, 0.719], [8.606, 0.16, 1.162], [8.819, 10.462, 7.259], [1.719, 11.101, 2.99], [7.224, 10.315, 3.156], [0.822, 5.751, 10.544], [9.982, 7.632, 9.206], [1.972, 9.093, 5.669], [1.25, 8.353, 9.931], [6.57, 9.438, 6.472], [5.012, 0.346, 6.629]], "Si": [[5.561, 8.28, 0.19], [10.149, 11.259, 7.815], [1.051, 1.411, 6.439], [3.844, 6.447, 4.661], [4.848, 4.155, 6.306], [3.928, 1.416, 7.31]], "Ta": [[7.799, 2.844, 5.201], [5.354, 3.783, 0.248], [5.609, 6.211, 8.926], [6.904, 11.202, 7.155], [0.262, 2.07, 0.097], [5.46, 0.363, 3.348], [7.279, 10.172, 1.253], [0.782, 7.473, 5.791], [1.751, 10.762, 1.056], [8.369, 3.426, 11.066], [11.271, 5.355, 0.905], [9.227, 6.101, 4.13], [0.149, 6.568, 9.042], [3.386, 4.978, 2.1], [3.067, 8.809, 9.818], [9.635, 1.023, 2.547], [0.893, 7.995, 2.031], [10.213, 3.206, 8.036], [1.989, 1.759, 3.07]], "Y": [[0.359, 10.327, 4.726], [10.515, 9.341, 10.72], [8.236, 6.754, 0.747], [8.675, 8.21, 7.231], [4.04, 9.544, 6.254], [6.615, 8.388, 4.137], [5.076, 0.545, 10.473]]}}, "structure_relaxed_by_dft": {"cubic_cell_side_angstrom": 11.366, "positions_angstrom": {"O": [[6.668, 0.056, 8.919], [3.581, 9.874, 8.419], [9.625, 5.073, 11.311], [4.757, 7.613, 5.286], [9.703, 1.361, 8.276], [3.975, 8.094, 0.03], [0.865, 3.727, 0.867], [9.992, 11.021, 3.637], [5.746, 0.166, 1.462], [0.53, 2.738, 7.145], [4.811, 5.223, 7.496], [8.854, 2.265, 3.608], [2.093, 1.375, 1.079], [5.773, 4.587, 9.903], [2.266, 6.516, 4.932], [8.249, 7.359, 5.319], [8.228, 7.16, 2.854], [0.015, 2.73, 9.798], [10.771, 6.177, 5.269], [8.667, 3.598, 9.24], [10.768, 10.358, 8.921], [6.853, 2.318, 11.099], [2.424, 8.984, 1.774], [1.268, 6.94, 7.552], [10.722, 5.09, 8.251], [6.326, 7.063, 10.796], [10.82, 7.348, 0.802], [4.131, 1.538, 8.855], [4.328, 2.315, 0.108], [5.002, 4.033, 2.185], [4.334, 4.939, 4.974], [6.193, 8.354, 1.714], [6.013, 9.759, 11.046], [3.794, 1.298, 3.34], [2.455, 0.771, 6.896], [4.907, 10.202, 4.281], [0.301, 8.23, 3.761], [10.302, 5.443, 2.581], [1.148, 1.512, 4.805], [7.126, 6.879, 8.158], [4.125, 7.391, 8.969], [0.121, 9.671, 1.321], [9.723, 2.33, 0.567], [0.021, 1.712, 2.315], [6.36, 3.664, 6.081], [0.337, 0.148, 11.208], [4.047, 6.53, 3.009], [7.75, 1.256, 6.271], [3.752, 5.044, 0.28], [1.579, 6.164, 1.836], [8.518, 8.965, 0.382], [6.44, 1.699, 4.123], [3.043, 10.5, 10.996], [2.348, 3.631, 2.993], [10.75, 8.715, 6.202], [3.93, 2.842, 6.513], [9.249, 3.346, 6.411], [8.143, 4.635, 4.363], [11.276, 0.206, 6.59], [7.274, 4.618, 0.73], [8.609, 0.136, 1.137], [8.821, 10.457, 7.246], [1.706, 11.107, 2.982], [7.222, 10.312, 3.157], [0.827, 5.74, 10.549], [9.975, 7.635, 9.217], [1.973, 9.091, 5.669], [1.241, 8.34, 9.935], [6.565, 9.437, 6.455], [5.015, 0.358, 6.631]], "Si": [[5.544, 8.258, 0.204], [10.146, 11.261, 7.806], [1.048, 1.423, 6.433], [3.842, 6.453, 4.648], [4.84, 4.158, 6.296], [3.92, 1.418, 7.309]], "Ta": [[7.798, 2.842, 5.194], [5.361, 3.78, 0.263], [5.616, 6.204, 8.927], [6.906, 11.196, 7.151], [0.278, 2.068, 0.096], [5.457, 0.36, 3.348], [7.266, 10.157, 1.251], [0.782, 7.469, 5.79], [1.755, 10.748, 1.059], [8.374, 3.418, 11.052], [11.267, 5.341, 0.903], [9.21, 6.099, 4.132], [0.159, 6.583, 9.054], [3.381, 5.003, 2.094], [3.065, 8.808, 9.824], [9.634, 1.026, 2.52], [0.887, 7.983, 2.038], [10.204, 3.22, 8.031], [1.985, 1.775, 3.062]], "Y": [[0.367, 10.326, 4.726], [10.489, 9.353, 10.719], [8.23, 6.742, 0.751], [8.683, 8.202, 7.236], [4.035, 9.546, 6.264], [6.605, 8.39, 4.153], [5.077, 0.544, 10.463]]}}, "run_times": ["melt and quench on the learned potential PET-MAD-S 1.6 (with VASP's single points, to correct its pressure), 6 runs (99 to 103 atoms): 4,385 to 7,618 s each on 4 vCPUs (AMD EPYC, Intel Xeon).", "r²SCAN+rVV10 relaxation in VASP, 6 runs (99 to 103 atoms): 303 to 666 s each on 16 vCPUs (AMD EPYC, Intel Xeon).", "r²SCAN response to a field in VASP, 4 runs (99 to 103 atoms): 1,424 to 4,825 s each on 16 vCPUs (AMD EPYC, Intel Xeon).", "r²SCAN+rVV10 force constants in VASP, 4 runs (99 to 103 atoms): 772 to 1,101 s each on 16 vCPUs (AMD EPYC).", "r²SCAN+rVV10 elastic constants in VASP, 5 runs (99 to 103 atoms): 817 to 1,251 s each on 16 vCPUs (AMD EPYC).", "HSE06 levels in VASP, 4 runs (99 to 103 atoms): 309 to 2,126 s each on 16 vCPUs (AMD EPYC).", "r²SCAN optical spectrum in VASP, 4 runs (99 to 103 atoms): 732 to 1,178 s each on 16 vCPUs (AMD EPYC, Intel Xeon).", "r²SCAN+rVV10 elastic constants in VASP, with no result: 1,690 s on 16 vCPUs (AMD EPYC)."]}